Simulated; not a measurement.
{"formula": "InSb", "space_group": "Cmcm", "property": "electron–phonon coupling and superconductivity", "method": {"name": "Harmonic phonons and their coupling to the electrons by linear response in r²SCAN, without spin–orbit coupling, and then the isotropic Eliashberg equations, with an assumed μ* of 0.13, the conventional value (arXiv:cond-mat/9604124), which we take at the phonons' root mean square energy", "program": "dft", "known_error": "In our tests on 39 superconductors it gave 0.3 to 5.5 times the measured transition temperature, and typically 1.3 times, on 20 its λ was typically 1.5 times the value inferred from experiment, and a few metals that hardly superconduct, or don't, got transitions of up to 12 K."}, "notes": ["The mesh of phonons stands for a supercell 13 Å wide. The electrons' smearing of 0.4 eV, with which the phonons were calculated, can hide a weak charge-density wave. For the sums over the Fermi surface, the phonons and their coupling were interpolated onto a much denser mesh.", "Our own script gets the gap at 0 K, which is Δ and not 2Δ, from the isotropic transition by Mitrović's fit, the coherence length from that gap, and the penetration depth from λ and the plasma energy, as means over directions for a crystal without defects.", "The remaining notes are on the crystal's structure and ground state.", "A real form can lie above another if it is made at high pressure or temperature. DFT can also misrank two forms, as r²SCAN puts rutile above anatase, and hcp Co above bcc."], "structure": {"cell": {"a": 6.008, "b": 6.187, "c": 18.036}, "sites": [["In", "4c", 0, 0.0574, 0.25], ["In", "8f", 0, 0.4291, 0.0891], ["Sb", "4c", 0, 0.5546, 0.25], ["Sb", "8f", 0, 0.0707, 0.576]], "relaxed_in": "r²SCAN+rVV10", "starting_structure": "a calculated one from the Materials Project"}, "values": {"electron_phonon_coupling_lambda": 0.92, "lambda_by_the_element_that_moves": {"In": 0.48, "Sb": 0.44}, "three_lowest_branches_share_of_lambda_percent": 23, "most_strongly_coupled_share_of_the_zone_that_gives_half_of_lambda_percent": 42, "superconducting_temperature_K": 4.0, "superconducting_temperature_at_other_mu_star_K": {"0.10": 4.9, "0.16": 3.1}, "superconducting_temperature_anisotropic_K": 4.0, "superconducting_temperature_by_mcmillans_formula_K": 4.2, "superconducting_temperature_by_allen_and_dynes_formula_K": 4.4, "superconducting_gap_meV": 0.65, "gap_spread_percent": 24, "london_penetration_depth_nm": 43, "coherence_length_nm": 180, "sommerfeld_coefficient_with_phonon_enhancement_mJ_per_K2_per_mol_of_formula_units": 3.6, "states_of_both_spins_at_fermi_level_per_eV_per_atom": 0.4, "plasma_energy_eV": 6.4, "root_mean_square_fermi_speed_1e6_m_per_s": 1.07, "coupling_weighted_logarithmic_mean_phonon_energy_meV": 7.0, "coupling_weighted_root_mean_square_phonon_energy_meV": 9.1, "lambda_times_mean_square_phonon_energy_meV2": 76, "phonon_energy_below_which_half_of_lambda_lies_meV": 7.1, "highest_phonon_energy_meV": 19}, "measured": ["Measured on InSb (like A5): superconducting temperature 4.8 K (metastable, quenched from 170 kbar into liquid N2).", "Measured on InSb (like A5): superconducting temperature 4.8 K (metastable, quenched from 170 kbar into liquid nitrogen)."], "ground_state": {"method": "r²SCAN+rVV10", "program": "dft", "energy_above_hull_meV_per_atom": 136, "magnetic_order": "none"}, "notes_on_the_results": {"notes": ["The values aren't for the structure given, but for the one to which it relaxes again in r²SCAN without dispersion forces, where its volume is 4.0% larger, its cell's proportions change by 5% and its atoms move by up to 0.27 Å.", "The anisotropic transition temperature is from equations that let the gap vary over the Fermi surface, and follow the density of states away from the Fermi level. At a quarter of that temperature, the middle 90% of the states at the Fermi level have gaps of 0.57 to 0.73 meV, a spread of 24% of their mean.", "With an eighth of the points on the mesh for the Fermi surface, λ comes out within 1%, and the transition within 0.1 K. The full mesh's density of states is within 3% of the converged one. The phonons' own mesh wasn't refined. The phonons were calculated directly at none of the wavevectors that would double the primitive cell, so an instability there could be missed.", "The remaining notes are on the crystal's structure and ground state.", "The crystal lies 136 meV per atom above another structure of this formula, a measured one (COD 9008853) in space group F-43m."]}, "run_times": {"this_property": ["r²SCAN single point, 2 runs (12 atoms): 7 s (32 k-points) and 36 s (256 k-points) on 4 vCPUs (Intel Xeon Platinum 8488C).", "r²SCAN relaxation (12 atoms, 144 k-points, 8 steps): 4 s on one H100 GPU.", "r²SCAN relaxation (12 atoms, 256 k-points, 6 steps): 36 s on 16 vCPUs (Intel Xeon).", "r²SCAN DFPT electron–phonon coupling with its ground state, Boltzmann resistivity and Eliashberg equations (12 atoms, 243 k-points, 9-point q-mesh, 4,608-point fine k- and q-mesh): 34 min on 60 vCPUs (Intel Xeon).", "Together these used 34 vCPU-hours and 4 s of an H100."]}}